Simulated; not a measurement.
{"formula": "VRu4Si3", "space_group": "P4/mmm", "property": "magnetocrystalline anisotropy and orbital moments", "method": {"name": "r²SCAN with spin–orbit coupling, in the projected form, by second variation, summed by tetrahedra", "program": "dft", "known_error": "On 20 ferromagnetic metals in our tests, given their measured structures and orders, it had the measured easy direction for 16 and the anisotropy constant within a factor of two for 10, but another order can reverse its sign. r²SCAN has no unique form for spins that can tilt. On 60 random magnets with small cells, in the DFT code but with smearing, older PAW data and coarser k-meshes, the spin–orbit part in its multicollinear form, which we trust less, differed from the projected form's by a median of 21%, and had the other sign for 6. In the projected form, second variation came within 10% of self-consistent runs for 56 of the 58 of those that had both."}, "notes": ["The anisotropy is for 0 K, and includes the dipolar energy. We haven't tested the orbital moments against measurements.", "The remaining notes are on the crystal's structure and ground state.", "r²SCAN can give a metal moments that are too large, or that the real one lacks, and can choose the wrong order."], "structure": {"cell": {"a": 4.142, "c": 5.863}, "sites": [["V", "1a", 0, 0, 0], ["Ru", "4i", 0, 0.5, 0.2579], ["Si", "1b", 0, 0, 0.5], ["Si", "1c", 0.5, 0.5, 0], ["Si", "1d", 0.5, 0.5, 0.5]], "relaxed_in": "r²SCAN", "starting_structure": "a calculated one from the Alexandria database"}, "values": {"anisotropy_constant_MJ_per_m3": -0.059, "anisotropy_energy_meV_per_magnetic_atom": -0.037, "easy_plane_at_right_angles_to": "c", "direction_is_clear_of_the_k_point_error": true, "orbital_moments_μB": {"spins along c": {"V": -0.007}, "spins along a": {"V": -0.016}}}, "ground_state": {"method": "r²SCAN", "program": "dft", "energy_above_hull_meV_per_atom": 11, "magnetic_order": "antiferromagnetic"}, "notes_on_the_results": {"notes": ["In the calculated order, spins are opposed in all of the V–V pairs at 4.14 Å and in 1/3 at 5.86 Å. The real crystal's pattern can be another.", "Spin–orbit coupling is added to the collinear state by second variation. In r²SCAN the spin moments within atomic spheres are V ±1.10 μB.", "The spins lie in the plane at right angles to c. Along c they cost 0.0369 meV per magnetic atom more, so K = −0.059 MJ/m³, to within about 0.002 from the k-points and how they are summed.", "In meV per magnetic atom, the energy along a less that along c is made of −0.0384 from spin–orbit coupling in second variation with smearing, −0.0004 from removing the smearing and +0.0019 from the dipolar fields between the atoms (without a sample's shape). Half the change in each element's spin–orbit energy is V +0.0032, Ru −0.0385, Si −0.0002. That splits what two elements cause together equally between them, and would add up to the first part if second order were exact.", "Orbital moments are means over a site's atoms, projected on orthogonalised (Löwdin) atomic orbitals, in second variation, and positive where parallel to the atom's spin.", "The dipolar part is summed over the spin density of the run without spin–orbit coupling. It leaves out each atom's field on itself, taking an atom to be all the points that lie nearest to it. With touching spheres as the atoms, it would be +0.0023 meV per magnetic atom, in place of +0.0019.", "In its projected form, r²SCAN sees the spin density only along the direction that is being tested, so a tilt of the spins away from that direction has no exchange field.", "The finest k-mesh has 1,960 points. The directions' energies are summed on it by tetrahedra, which have no smearing but converge more slowly with the k-mesh. The density, the spin and orbital moments and the elements' shares have a Gaussian smearing of 0.1 eV. The PAW data and the cutoff, of 495 eV, are the defaults of the DFT code."]}, "run_times": {"this_property": ["r²SCAN single point (16 atoms, 245 k-points, spin-polarised): 36 s on 4 vCPUs (Intel Xeon).", "NumPy and SciPy, dipolar sum over the spin density: 12 s on 4 vCPUs (Intel Xeon).", "r²SCAN single point with force-theorem magnetic anisotropy, continued from the converged state (16 atoms, 245 k-points, 1,960-point k-mesh for the non-self-consistent bands, spin-polarised): 7.8 min on 4 vCPUs (Intel Xeon).", "Together these used 34 vCPU-minutes."]}}